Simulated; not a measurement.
{"material": "amorphous Sn₅₅Ga₂₅Si₂₀ oxide", "family": "amorphous oxide semiconductors", "design": {"base": "Sn", "second": "Si", "second_percent": 20, "third": "Ga", "third_percent": 25, "fourth": null, "fourth_percent": 0}, "nominal_atomic_percent": {"Ga": 8.7, "O": 65.22, "Si": 6.96, "Sn": 19.13}, "method": "The learned potential PET-MAD-S 1.6 cooled 6 melts of about 100 atoms (starting temperature 3200 to 3800 K) at 71 to 83 K/ps, with its pressure corrected to DFT's, to 45% of their starting temperature, and then to 300 K in a few ps. r²SCAN+rVV10 then relaxed each glass's atoms and volume at 0 K. Springs kept the hot anions from pairing. So fast a quench leaves more disorder than a real glass has, and the composition may really crystallise or unmix. VASP then calculated the cells in r²SCAN+rVV10 at one k-point, without spin. A cell counts as relaxed if no force is over 0.15 eV/Å. A learned potential proposes how the ions follow a strain or a field, and directions in which it slides are pinned. That can leave one cell's modulus a fifth too high. The moduli are Voigt's averages, an upper bound. Neighbours are counted within 1.32 times the cation's usual distance to its three nearest anions, and their means are over the cations. The mean bond length averages each kind of bond's median. The formation energy is from the elements' crystals and molecules, whose runs had their own cutoff and k-meshes, with no correction. The electrons' responses are plain r²SCAN's. ε∞ is from our DFT code, by perturbation theory on a 3×3×3 mesh, with the cells as VASP had relaxed them. The ions' part of κ is VASP's, with Born charges from a finite field at one k-point. The spectrum is VASP's, of independent electrons on a 3×3×3 mesh, with the empty bands raised by HSE06's shift. Tauc's line is fitted where α is 30,000 to 200,000 per cm, and no gap is given where it ends well below the cells' lowest transitions. The index is at 633 nm, from our DFT code's ε∞, with that spectrum's dispersion.", "check_against_measurements": {"summary": "Against measurements on dense films and bulk glasses of oxides and oxynitrides, this method's mean error, and its root-mean-square error in a change, were: density 1% low and 5% (45 cases); Young's modulus 18% low and 21% (29 cases); index 1% high and 3% (34 cases); dielectric constant κ 3% low and 37% (76 cases); Tauc gap 13% low and 23% (31 cases, and 1 with no value). Over amorphous materials of all sorts, they were 1% high and 2% for 50 bond lengths, and 1% high and 13% for 53 coordination numbers. No formation energy or thermal conductivity was compared. Those cases had ε∞ from VASP's finite field at one k-point, so the index and κ with our DFT code's ε∞ haven't been compared with measurements.", "properties": {"density": {"bar": "met", "least_change_taken_as_resolved": "12%"}, "Young's modulus": {"bar": "missed, with an error in a change of 21% (23% among films), against a bar of 11% and 64% for predicting no change", "least_change_taken_as_resolved": "26%"}, "refractive index": {"bar": "missed, with an error in a change of 4.1% among films, against a bar of 3.5% and 19% for predicting no change", "least_change_taken_as_resolved": "7%"}, "dielectric constant κ": {"bar": "missed, with an error in a change of 37% (45% among films), against a bar of 15% and 90% for predicting no change", "least_change_taken_as_resolved": "57%"}, "mean bond length": {"bar": "missed, with an error in a change of 2.7% among films, against a bar of 2% and 22% for predicting no change", "least_change_taken_as_resolved": "4%"}, "mean coordination number": {"bar": "missed, with an error in a change of 13% (15% among films), against a bar of 10% and 69% for predicting no change", "least_change_taken_as_resolved": "17%"}}}, "density_g_per_cm3": {"mean": 5.502, "standard_error": 0.034, "cells": 6}, "youngs_modulus_gpa": {"mean": 120.508, "standard_error": 4.561, "cells": 6}, "refractive_index": {"mean": 1.958, "standard_error": 0.001, "cells": 4}, "static_dielectric_constant": {"mean": 11.577, "standard_error": 0.122, "cells": 4}, "tauc_gap_ev": {"mean": 2.859, "standard_error": 0.145, "cells": 4}, "mean_coordination": {"mean": 5.234, "standard_error": 0.065, "cells": 6}, "mean_bond_length_angstrom": {"mean": 1.967, "standard_error": 0.003, "cells": 6}, "formation_energy_ev_per_atom": {"mean": -2.024, "standard_error": 0.005, "cells": 6}, "reuss_lower_bound_on_youngs_modulus_gpa": 112.248, "neighbours": {"Ga": {"O": {"number": 4.846, "median_distance_angstrom": 1.915}}, "O": {"Ga": {"number": 0.643, "median_distance_angstrom": 1.915}, "Si": {"number": 0.431, "median_distance_angstrom": 1.629}, "Sn": {"number": 1.717, "median_distance_angstrom": 2.071}}, "Si": {"O": {"number": 4.024, "median_distance_angstrom": 1.629}}, "Sn": {"O": {"number": 5.852, "median_distance_angstrom": 2.071}}}, "spectrum": {"note": "Near and below the gap it includes the defect states that so fast a quench leaves.", "photon_energy_ev": [1.9, 2.4, 2.9, 3.4, 3.9, 4.4, 4.9, 5.4, 5.9], "epsilon_2": [0.0, 0.0, 0.022, 0.117, 0.34, 0.648, 0.875, 1.112, 1.332]}, "notes_on_the_results": {"remarks": ["HSE06's highest filled and lowest empty levels at Γ, which may be a defect's, lie 2.59, 2.86, 2.74, 2.93 eV apart in the cells. It puts the six levels on each side of the gap 1.17 eV further apart, on average, than r²SCAN does.", "Tauc's line is fitted to the cells' mean r²SCAN spectrum of independent electrons, raised by that much, where α is 30,000 to 200,000 cm⁻¹. α first reaches 10,000 cm⁻¹ at 3.45 eV and 100,000 cm⁻¹ at 4.85 eV.", "The cells' own indices are 1.960, 1.958, 1.956, 1.956, and those cells' mean density is 5.472 g/cm³."]}, "run_times": ["r²SCAN response to a field in our DFT code, 4 runs (98 to 103 atoms): 27 to 31 s each on one H100."]}